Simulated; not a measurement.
{"formula": "Sr2GaSnSe5", "space_group": "Cmc2_1", "property": "Bader charges", "method": {"name": "r²SCAN+rVV10, with Bader's analysis of the density", "program": "our DFT code", "known_error": "In our tests on over 100 crystals, our DFT code's and VASP's mean charges of an element differed by 0.01 e in the median, and by about 0.3 e at most, in perchlorates, where our DFT code's match a calculation with all the electrons."}, "notes": ["Sites are numbered by element in the order of the structure's list, and are given only where an element's atoms differ by 0.05 e or more.", "A Bader charge is not an oxidation state: in a salt it's usually smaller, and in an alloy it also counts how the atoms share the space.", "Our own script averages the atoms' charges, and gives any maximum of the density on a bond between two like atoms of a non-metal or metalloid to those atoms.", "Electrons between the atoms, as in an electride, count as an atom's unless the density has a maximum there.", "The values leave out spin–orbit coupling."], "values": {"mean_charges_e": {"Sr": 1.52, "Ga": 1.04, "Sn": 1.12, "Se": -1.04}, "charges_of_unlike_sites_e": {"Se1": -0.87, "Se2": -1.04, "Se3": -0.95, "Se4": -1.19, "Se5": -1.15}, "mean_basin_volumes_Å3": {"Sr": 19.3, "Ga": 14.4, "Sn": 20.1, "Se": 33.1}}, "structure": {"cell": {"a": 4.073, "b": 18.525, "c": 12.642}, "sites": [["Sr", "4a", 0, 0.112, 0], ["Sr", "4a", 0, 0.124, 0.3643], ["Ga", "4a", 0, 0.4403, 0.2458], ["Sn", "4a", 0, 0.2136, 0.6527], ["Se", "4a", 0, 0.0428, 0.6383], ["Se", "4a", 0, 0.2833, 1.002], ["Se", "4a", 0, 0.3153, 0.3109], ["Se", "4a", 0, 0.3562, 0.6793], ["Se", "4a", 0, 0.498, 0.9095]], "relaxed_in": "r²SCAN+rVV10", "starting_structure": "a calculated one from the Alexandria database"}, "ground_state": {"method": "r²SCAN+rVV10", "program": "our DFT code", "energy_above_hull_meV_per_atom": 37, "magnetic_order": "none"}, "run_times": {"this_property": ["Our DFT code, r²SCAN+rVV10 single point with Bader charges (18 atoms, 180 k-points): 54 s on 16 vCPUs (AMD EPYC)."]}}